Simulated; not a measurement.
{"formula": "FeCo2Pt6", "space_group": "C2/m", "property": "plasma frequency and Fermi velocity", "method": {"name": "r²SCAN", "program": "The DFT code and BoltzTraP2 26.3.1", "known_error": "In our tests on 28 metals, its plasma frequencies missed the measured ones by 13% in the median and were mostly too high, most of all in the magnets Fe and FeSn, at 1.7 and 2.6 times the measured."}, "notes": ["BoltzTraP2 interpolated the bands from 3588 irreducible k-points. The sums over the Fermi surface are at 300 K, without spin–orbit coupling. The plasma frequency is Drude's, unscreened. All electrons are taken to have one mean free path λ, which isn't calculated. Correlations that make electrons heavier are left out.", "These are the figures of the magnetic order that is given, and can change much with that order.", "The remaining notes are on the crystal's structure and ground state.", "r²SCAN puts the magnetic metals Cr, Fe and Co too low in energy beside many of their compounds, so one that has been made can seem unstable, most of all where that element is among its competing phases.", "r²SCAN can give a metal moments that are too large, or that the real one lacks, and can choose the wrong order."], "caution": "The crystal's structure or ground state is in some doubt; see the notes after the results.", "values": {"plasma_frequency_eV": 4.08, "rms_fermi_velocity_1e5_m_per_s": 3.67, "resistivity_times_mean_free_path_1e-16_ohm_m2": 13.3, "lowest_plasma_frequency_eV": 3.95, "highest_plasma_frequency_eV": 4.18, "resistivity_times_mean_free_path_along_best_axis_1e-16_ohm_m2": 12.2, "resistivity_times_mean_free_path_along_worst_axis_1e-16_ohm_m2": 15.9, "spin_polarisation_of_current_percent": 47}, "structure": {"cell": {"a": 8.561, "b": 3.867, "c": 8.148, "beta": 108.13}, "sites": [["Fe", "2a", 0, 0, 0], ["Co", "4i", 0.3323, 0, 0.7802], ["Pt", "4i", -0.0003, 0, 0.6793], ["Pt", "4i", 0.3333, 0, 0.4455], ["Pt", "4i", 0.3371, 0, 0.1031]], "relaxed_in": "r²SCAN", "starting_structure": "a calculated one from the Alexandria database"}, "ground_state": {"method": "r²SCAN", "program": "dft", "energy_above_hull_meV_per_atom": 43, "magnetic_order": "ferromagnetic"}, "notes_on_the_results": {"notes": ["The plasma frequency is 4.18 eV at 3° from [10−1], 4.09 along b and 3.95 along [101], with a root mean square of 4.08.", "The resistivity times λ is 12.2 × 10⁻¹⁶ Ω m² along b, 12.4 at 5° from a and 15.9 at 5° from the normal to the ab plane, with a harmonic mean of 13.3.", "The mean plasma frequency is 3.50 eV for the majority spin and 2.09 eV for the minority spin, which add in squares. In these sums the two spins have 0.20 and 0.47 states per eV and atom, with root-mean-square velocities of 5.75 and 2.25 × 10⁵ m/s. With one relaxation time, the current's spin polarisation is 47%, in favour of the majority spin.", "The remaining notes are on the crystal's structure and ground state.", "The crystal lies 43 meV per atom above another structure of this formula, one built by analogy with a form of Co₂NiPt₆, in space group Fmmm."]}, "run_times": {"this_property": ["r²SCAN single point with band energies, 18 runs (9 atoms, 784 k-points, spin-polarised): from 27 s (bands at 259 k-points) to 1.9 min (bands at 404 k-points) on 16 vCPUs, summing to 22 min.", "BoltzTraP2, band interpolation and Boltzmann transport, 3 runs (9 atoms, 14 bands): from 17 s (164 irreducible k-points) to 28 s (1,214 irreducible k-points) on 4 vCPUs (AMD EPYC), summing to 67 s.", "BoltzTraP2, band interpolation and Boltzmann transport (9 atoms, 14 bands, 3,588 irreducible k-points): 79 s on 32 vCPUs (AMD EPYC).", "Together these used 6.8 vCPU-hours."]}}